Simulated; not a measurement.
{"formula": "Li3MnRuO6", "space_group": "C2", "property": "band gap", "method": {"name": "HSE06, without phonons or spin–orbit coupling", "program": "dft", "known_error": "In our tests on 44 magnetic insulators of 3d metals, HSE06 missed the measured gap, mostly an edge of absorption, by 0.7 eV on average, and was usually too wide."}, "notes": ["The least direct gap is taken within one spin.", "HSE06's band edges were sought on its k-mesh, at points where the ground state's bands lie at or near their edges, and where its own levels pointed to a narrower gap. So a place that symmetry doesn't fix is usually taken from those bands, and is only rough.", "Excitations within a partly filled d shell can absorb light far below this gap.", "An atomic sphere holds only a third to three quarters of a 4d or 5d ion's spin.", "Coordinates of k are in the reciprocal axes of the conventional cell.", "The remaining notes are on the crystal's structure and ground state.", "r²SCAN+U can choose the wrong magnetic order, or give one to a crystal that really has none."], "caution": "Some of these results are doubtful; see the notes after them.", "values": {"band_gap_eV": 2.59, "gap_type": "between opposite spins", "valence_top_at": "near k = (0.3, 1, −0.1)", "conduction_bottom_at": "near k = (0.3, 1, −0.25)", "least_direct_gap_eV": 3.06, "least_direct_gap_at": "zone-boundary point k = (0, 1, 0)", "sizes_of_the_largest_moments_within_atomic_spheres_μB": {"Mn": 2.65, "Ru": 1.65, "O": 0.14}}, "structure": {"cell": {"a": 4.948, "b": 8.813, "c": 5.028, "beta": 107.29}, "sites": [["Li", "2a", 0, 0, 0], ["Li", "2a", 0, 0.3191, 0], ["Li", "2b", 0, 0.1532, 0.5], ["Mn", "2b", 0, 0.4895, 0.5], ["Ru", "2b", 0, 0.8162, 0.5], ["O", "4c", 0.2227, 0.6499, 0.7147], ["O", "4c", 0.2376, 0.3402, 0.7218], ["O", "4c", 0.2519, 0.4707, 0.279]], "relaxed_in": "r²SCAN+U (U = 1.7 eV on Mn)", "starting_structure": "a calculated one from the Open Quantum Materials Database"}, "ground_state": {"method": "r²SCAN+U", "program": "dft", "energy_above_hull_meV_per_atom": 35, "band_gap_eV": 1.3, "magnetic_order": "ferrimagnetic"}, "notes_on_the_results": {"notes": ["The valence top is in the spin of the negative moments, and the conduction bottom in the other.", "At their nearest, the two edges' k-points lie 0.20 Å⁻¹ apart.", "HSE06 can hold up moments and open a false gap in a compound of a 4d or 5d metal that is really a metal, as many ruthenates and molybdates are.", "The remaining notes are on the crystal's structure and ground state.", "The ground state leaves out spin–orbit coupling, which is strong on Ru, and can change or remove the moments, and with them the order and any gap."]}, "run_times": {"this_property": ["HSE06 single point with band energies (11 atoms, 80 k-points, bands at 8 k-points, spin-polarised): 54 s on 16 vCPUs (Intel Xeon)."]}}